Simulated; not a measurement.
{"molecule": "SiF2I2", "what": "The cross section and rate for the ionisation of difluorodiiodosilane by electrons, with its polarisability, in the gas", "formula": "F2I2Si", "about": "Each species is calculated as one molecule in vacuum, in its lowest form found. Molecules are chosen to fill series, and some have never been made.", "series": ["The ions of MF2I2, in the gas", "The ions of SiI2X2, in the gas", "The ions of SiF2X2, in the gas", "The ions of SiFₙI2, in the gas", "The ions of SiF₄₋ₙIₙ, in the gas", "The ions of SiF2Iₙ, in the gas"], "method": {"structure": "The lowest form found of the neutral, a singlet, from starts that the learned potential OrbMol-v2 proposed. It was relaxed in ωB97X-D3(BJ), in PySCF.", "cross_section": "The binary-encounter-Bethe (BEB) model of Kim and Rudd (Phys. Rev. A 50, 3954), a formula with no fitted constant, on the binding and kinetic energies of Hartree–Fock orbitals from PySCF 2.15.1. Those are in def2-TZVP. The level with the largest share (92%) of the orbital that ωB97X-D3(BJ)'s ion lacks is moved to ωB97M-V's vertical ionisation energy, as is any that lies above that, and the others keep Hartree–Fock's energies, which are often too deep. The rates depend strongly on those levels, so they're rougher than the peak. It's the total over all the ions that a collision gives, but leaves out excitation followed by autoionisation. Orbitals of like energies are listed together. Atoms beyond Ne have that basis uncontracted, and SBKJC core potentials, after Huo and Kim (Chem. Phys. Lett. 319, 576). Ionisation from those cores is left out.", "on_G₀W₀'s_levels": "The same sum, on ωB97X-D3(BJ)'s orbitals in that basis, with their binding energies from PySCF's G₀W₀ (density-fitted, by analytic continuation), and with no level moved. Each estimates a band of the photoelectron spectrum, without spin–orbit coupling, though beyond about 20 eV a real band often breaks up into satellites. Levels that DFT puts deeper than 40 eV only keep DFT's energies, and are marked so. A level's make-up is Löwdin's, in the free atoms' orbitals.", "dipole_and_polarisability": "ωB97M-V without its VV10 term, in PySCF, with all electrons in x2c-TZVPPall and diffuse functions. The polarisability is the electronic part alone, from the dipole in small static fields."}, "checks_against_measurements": ["On 13 measured peak cross sections of main-group molecules (etchants, CO2 and halides of Si, Ga, Ge and Sn), BEB on Hartree–Fock's levels is off by a mean of 1.54 Å² (20.6%), and it misses the limits that were set beforehand (20% in values, 50% in their differences, and 85% of those with the right sign). Its mean signed error is -9.8%, and its largest is 3.71 Å². Its differences between related molecules are 38% off, and 10 of the 11 that are clearly not zero have the right sign. On those 13, BEB on G₀W₀'s levels is off by 22.7%, and misses the limits too. On 7 more (alcohols, oxides of nitrogen and C2H2), which are too few to judge, the two are off by 12.5% and 20.6%, or 16.1% and 19.5% with a rough value for SiMe4.", "The rates, and the cross sections away from the peak, aren't checked.", "On 240 measured photoelectron bands up to 20 eV, of 50 small closed-shell molecules with no metal (matched in order), G₀W₀ is off by a mean of 0.24 eV (1.6%) and at most 1.0 eV, which passes the limit of 3% that was set beforehand. On 58 measured first bands of closed shells, many with heavy atoms, G₀W₀ is off by a mean of 0.15 eV (1.3%) and at most 0.5 eV, which passes the limit of 3% that was set beforehand. Radicals' aren't checked.", "On 16 measured polarisabilities (of hydrides, halides, three metallocenes and OsO4), ωB97M-V is off by a mean of 0.31 Å³ (3.6%), which passes the limit of 6% that was set beforehand, as do its trends. It had no case like this one, so this counts as unchecked."], "vertical_ionisation_energy_eV": {"ωB97M-V": 10.02, "PBE0-D3(BJ)": 9.76, "r²SCAN-D4": 9.63, "B2GP-PLYP-D3(BJ)": 9.9, "CCSD(T)": 10.03}, "Hartree–Fock_orbitals_[binding_eV,kinetic_eV,electrons]": [[10.6, 14.2, 2, "moved to the ionisation energy"], [10.9, 14.2, 2], [11.4, 13.7, 4], [12.7, 20.1, 2], [15.0, 23.9, 2], [18.3, 86.3, 2], [18.8, 83.0, 2], [19.5, 74.7, 4], [20.4, 79.3, 2], [21.9, 66.2, 2], [25.1, 10.9, 2], [26.0, 12.5, 2], [44.3, 102.4, 4], [716.3, 1013.4, 4]], "BEB_cross_section_Å²": {"12 eV": 0.741, "15 eV": 2.81, "20 eV": 5.83, "30 eV": 9.88, "50 eV": 12.8, "70 eV": 13.2, "100 eV": 12.6, "200 eV": 9.84, "500 eV": 5.75, "1000 eV": 3.48}, "its_peak": {"eV": 67, "Å²": 13.2}, "BEB_rate_coefficient_for_Maxwellian_electrons_m³_per_s": {"kT = 2 eV": {"value": 4.2e-16, "with_the_methods'_highest_and_lowest_ionisation_energies": [4.2e-16, 4.7e-16]}, "kT = 3 eV": {"value": 3.4e-15, "with_the_methods'_highest_and_lowest_ionisation_energies": [3.4e-15, 3.7e-15]}, "kT = 5 eV": {"value": 2.1e-14, "with_the_methods'_highest_and_lowest_ionisation_energies": [2.1e-14, 2.2e-14]}, "kT = 10 eV": {"value": 1e-13, "with_the_methods'_highest_and_lowest_ionisation_energies": [1e-13, 1e-13]}}, "on_G₀W₀'s_levels": {"G₀W₀_levels_[binding_eV,kinetic_eV,electrons,make-up]": [[10.3, 14.6, 2, "99% I 5p"], [10.5, 15.1, 2, "98% I 5p"], [11.0, 16.0, 2, "90% I 5p"], [11.2, 13.9, 2, "94% I 5p"], [12.2, 25.3, 2, "71% I 5p"], [14.2, 34.7, 2, "49% I 5p, 27% F 2p"], [15.9, 86.7, 2, "96% F 2p"], [16.3, 83.1, 2, "98% F 2p"], [17.1, 69.1, 4, "81% F 2p"], [18.1, 80.4, 2, "91% F 2p"], [19.6, 63.3, 2, "68% F 2p"], [21.8, 10.9, 2, "84% I 5s"], [22.6, 11.6, 2, "74% I 5s"], [38.0, 102.5, 4, "86% F 2s"], [674.5, 1012.8, 4, "100% F 1s", "DFT's"]], "BEB_cross_section_Å²": {"12 eV": 0.855, "15 eV": 3.05, "20 eV": 6.34, "30 eV": 10.9, "50 eV": 14.0, "70 eV": 14.5, "100 eV": 13.8, "200 eV": 10.7, "500 eV": 6.27, "1000 eV": 3.8}, "its_peak": {"eV": 67, "Å²": 14.5}, "BEB_rate_coefficient_for_Maxwellian_electrons_m³_per_s": {"kT = 2 eV": 4.6e-16, "kT = 3 eV": 3.7e-15, "kT = 5 eV": 2.3e-14, "kT = 10 eV": 1.1e-13}, "agreement": "Its first level, at 10.26 eV, is within 1% of ωB97M-V's vertical ionisation energy without its spin–orbit shift. Its peak is 9% above that on Hartree–Fock's levels, and its rate at kT = 3 eV is 9% above theirs."}, "in_ωB97M-V": {"dipole_moment_D": 1.19, "mean_polarisability_Å³": 13.5}, "atoms_in_ωB97X-D3(BJ)_Å": "Si 0.000 0.000 0.000; F 1.174 -0.834 -0.656; F 0.504 1.495 0.117; I -0.441 -0.846 2.181; I -1.906 -0.077 -1.424", "run_times": ["ωB97X-D3(BJ) relaxations of a neutral species, with its vibrations, and its single points in four functionals and with spin–orbit coupling, and its ions at that structure, its Hartree–Fock orbitals and its dipole in small fields, in PySCF (5 atoms): 364 s on 8 vCPUs (AMD EPYC).", "ωB97X-D3(BJ) single points of a neutral and its cation, with the neutral's Hartree–Fock orbitals and G0W0 levels, in PySCF (5 atoms): 48 s on 4 vCPUs (AMD EPYC)."]}